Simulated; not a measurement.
{"formula": "Cu6Sn5", "space_group": "C2/c", "property": "core-level shift in X-ray photoemission", "of": {"line": "Cu 2p", "reference": "copper, in space group 225"}, "method": {"name": "r²SCAN without spin–orbit coupling, with a core electron lifted to the Fermi level on one atom in a supercell of 66 atoms, and the valence electrons relaxed (ΔSCF). Our own script subtracts the reference crystal's result", "program": "VASP 6.6.1", "known_error": "In our tests on 43 lines of metals it missed the measured shifts by 0.3 eV on average, and Pd's and Pt's in intermetallics were about 0.6 too high."}, "notes": ["The sites of Cu are numbered as the structure lists them, and a value without a site is the mean over its atoms.", "A positive shift is a higher binding energy than the reference's. The initial-state part is from the level's depth in the ground state, and the screening part is positive where the hole is screened less well than in the reference. Satellites, vibrations and surfaces are left out.", "The level's depth is from the crystal's own cell, and the screening part from two runs of the supercell with the same settings, with the hole and without. There the hole's atom is a species of its own, and the others may have softer PAW files.", "The reference was calculated at its measured structure.", "The remaining notes are on the crystal's structure and ground state.", "r²SCAN puts grey tin, the reference for Sn, about 0.1 eV per atom too far below white tin, the metal (against the real difference in Mehl et al., arXiv:2010.07168). So a metal's formation energy can be about 0.1 eV too high for each Sn atom, as our fit to measured intermetallics also finds, with a wide scatter. That changes its energy above the hull only where elemental Sn is a competing phase."], "structure": {"cell": {"a": 10.985, "b": 7.275, "c": 9.833, "beta": 98.59}, "sites": [["Cu", "4a", 0, 0, 0], ["Cu", "4e", 0, 0.1616, 0.25], ["Cu", "8f", 0.1014, 0.475, 0.2034], ["Cu", "8f", 0.1937, 0.0045, 0.8915], ["Sn", "4e", 0, 0.8012, 0.25], ["Sn", "8f", 0.1081, 0.3373, 0.4707], ["Sn", "8f", 0.2136, 0.1557, 0.143]], "relaxed_in": "r²SCAN", "starting_structure": "a measured one from the Crystallography Open Database"}, "values": {"binding_energy_from_the_fermi_level_eV": 933.45, "binding_energy_shift_eV": 0.75, "initial_state_part_eV": 0.66, "screening_part_eV": 0.09, "binding_energy_from_the_fermi_level_by_site_eV": {"Cu1": 933.28, "Cu2": 933.59, "Cu3": 933.44, "Cu4": 933.48}, "binding_energy_shift_by_site_eV": {"Cu1": 0.58, "Cu2": 0.89, "Cu3": 0.74, "Cu4": 0.78}, "initial_state_part_by_site_eV": {"Cu1": 0.44, "Cu2": 0.79, "Cu3": 0.64, "Cu4": 0.72}, "screening_part_by_site_eV": {"Cu1": 0.14, "Cu2": 0.1, "Cu3": 0.1, "Cu4": 0.06}, "counted_from": "the Fermi level", "reference_counted_from": "the Fermi level"}, "ground_state": {"method": "r²SCAN", "program": "our DFT code", "energy_above_hull_meV_per_atom": 19, "magnetic_order": "none"}, "run_times": {"this_property": ["VASP, r²SCAN ground state with its core levels, 2 runs: 18 s (1 atom, 26×26×26 k-mesh) and 13 min (22 atoms, 256 k-points) on 16 vCPUs (AMD EPYC).", "VASP, r²SCAN ΔSCF core-level binding energy from a ground state and a core-hole run, 5 runs: from 3.9 min (27 atoms, 4×4×4 k-mesh) to 19 min (66 atoms, 24 k-points) on 16 vCPUs (AMD EPYC), summing to 69 min.", "Together these used 22 vCPU-hours.", "Its runs, timed or not, include those on its reference."]}}